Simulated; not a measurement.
{"title": "The residual resistivity of CuAl2 (θ phase) with Cu on sites of Al, 2.9 for each 100 of all its sites, which is 4% of its Al sites", "composition, at.%": {"Cu": 36.2, "Al": 63.8}, "the perfect crystal": "CuAl2 (θ phase), I4/mcm (140)", "series": ["The residual resistivity of CuAl2 (θ phase) with Cu on sites of Al", "The residual resistivity of CuAl2 (θ phase) with defects, about 3 for each 100 of all the crystal's sites", "The residual resistivity of aluminides with the other element on sites of Al, about 3 for each 100 of all the crystal's sites"], "method": "The Kubo–Greenwood formula, summed by our own script on the levels and velocities of plane-wave PAW DFT in VASP 6.6.1, in r²SCAN, PBEsol and LDA, all on structures that PBEsol relaxed at 400 eV on 2×2×2 k-points. Each method has one self-consistent run on each cell, on 8 other inequivalent k-points, at 400 eV, with a Gaussian smearing of 0.1 eV and the PBE PAW datasets Al and Cu. The runs have no spin, and no moments were tried. A periodic cell conducts perfectly by itself, so each one's conductivity, as a mean over directions, was summed with an added scattering rate η of 0.1 to 0.5 eV (a Lorentzian's half width), and fitted to 1/(ρ + aη) + cη. The result is the cells' mean ρ, and the extrapolation is our own. The atoms are at rest, so it leaves out phonons, as well as grain boundaries, surfaces, spin–orbit coupling and localisation beyond the cell.", "structures found by": "Three supercells of different shapes each had 70 Cu and 140 Al sites. In each, 6 random Al atoms were replaced by Cu. Each cell was shaken and relaxed on the learned potential PET-MAD, and PBEsol then relaxed its atoms and its cell. The disorder is frozen in, and wasn't annealed. We didn't calculate whether the crystal would hold so much, or would hold it in this form, so a real film may instead have other defects, clusters or a second phase.", "our tests": "We compared about 680 of our results with about 3 defects for each 100 sites, in PBEsol, with the dilute limit by another method and program, which they needn't match exactly. In hosts with ample carriers, about 530 defects with no spin gave a median of 0.99 times that limit, with four fifths between 0.78 and 1.22 times, and all between 0.3 and 2.5. Another 70 weak scatterers, whose limit is under 5 µΩ·cm, gave 0.8 to 2.3 times, and 34 that were run with spin 0.2 to 1.9. In semimetals and other hosts with few carriers, 46 gave 0.1 to 3.3 times. That leaves out the cases that we call unresolved and ten whose guests lay in another place, and no larger amount was compared. The functionals share these errors, so their spread is no bound on them.", "lab check": "This method narrowly passed its lab check on crystals. r²SCAN (or PBEsol, for three with moments) was off by a factor of 1.32 on average, where our limit for passing is 1.35, against the measured residual resistivities of 21 crystals with 2 to 26% of vacancies or solutes. It gave 0.6 to 1.3 times the measured value, but 3.5 times for one nitride whose perfect crystal is unstable. It put in the right order all ten pairs that differ only in amount, and whose measured values differ by over 20%. None had interstitials or exchanged atoms, and none was of NiAl, TiN, Ru, Mo, Rh or Ir.", "doubts": ["The perfect crystal should give zero, but gives 0.77 µΩ·cm in r²SCAN, 0.72 µΩ·cm in PBEsol and 0.66 µΩ·cm in LDA, as the fit can take low transitions between a crystal's own bands for scattering. This value may be too high by about as much."], "results": {"r²SCAN": {"the same for the perfect crystal, which should give zero, µΩ·cm": 0.8, "states at the Fermi level, per eV and atom": 0.34, "the perfect crystal's states there": 0.29}}, "the methods' range, as % of their mean": 17, "the resistivity over the number of defects for each 100 of all the sites, µΩ·cm": {"r²SCAN": 2.3}, "each element's rough share of the states at the Fermi level within the atoms' spheres, in r²SCAN, %": {"Cu": 58, "Al": 42}, "the first cell": {"vectors, Å": [[-11.976, -5.945, 4.697], [-6.056, 11.972, -4.763], [-3.041, -9.015, -11.982]], "atoms, Å": [["Al", -16.0, -6.93, -7.26], ["Al", -16.0, -5.02, -9.65], ["Al", -17.09, -3.89, -7.28], ["Al", -14.13, 0.88, -12.0], ["Al", -12.98, -3.94, -9.66], ["Al", -12.97, -2.08, -12.04], ["Al", -14.12, -0.98, -9.63], ["Al", -5.07, -8.04, -9.59], ["Al", -10.05, -1.01, -12.07], ["Al", -10.04, 0.91, -14.37], ["Al", -11.1, 2.02, -11.98], ["Al", -14.09, -5.03, -7.24], ["Al", -12.97, -9.87, -4.87], ["Al", -12.96, -8.0, -7.25], ["Al", -14.07, -6.91, -4.86], ["Al", -11.07, -2.05, -9.62], ["Al", -10.01, -5.06, -9.61], ["Al", -11.08, -3.96, -7.23], ["Al", -8.13, 0.93, -11.99], ["Al", -6.98, -3.99, -9.55], ["Al", -6.99, -2.06, -11.97], ["Al", -8.1, -0.97, -9.57], ["Al", -8.2, -5.19, -7.21], ["Al", -13.02, 2.03, -9.61], ["Al", -6.99, -8.09, -7.22], ["Al", -8.09, -6.97, -4.85], ["Al", -5.08, -2.08, -9.55], ["Al", -4.0, -6.9, -7.21], ["Al", -4.05, -5.01, -9.5], ["Al", -11.02, -7.98, -4.91], ["Al", -16.05, -0.98, -7.33], ["Al", -16.05, 0.92, -9.62], ["Al", -17.13, 2.05, -7.21], ["Al", -14.12, 0.92, -7.22], ["Al", -12.98, -3.92, -4.85], ["Al", -12.99, -2.04, -7.24], ["Al", -14.08, -0.93, -4.84], ["Al", -11.11, 3.94, -9.59], ["Al", -10.0, -0.97, -7.22], ["Al", -10.01, 0.94, -9.61], ["Al", -11.09, 2.05, -7.21], ["Al", -2.07, -4.99, -7.11], ["Al", -7.02, 2.03, -9.6], ["Al", -18.99, -2.0, -7.29], ["Al", -8.13, 5.09, -9.57], ["Al", -11.07, -2.04, -4.84], ["Al", -9.98, -6.95, -2.45], ["Al", -9.99, -5.06, -4.86], ["Al", -11.06, -3.93, -2.44], ["Al", -8.1, 0.94, -7.19], ["Al", -6.97, -3.98, -4.88], ["Al", -6.89, -2.17, -7.2], ["Al", -8.08, -0.96, -4.84], ["Al", -17.08, -2.02, -4.87], ["Al", -4.0, -0.96, -7.19], ["Al", -15.99, -5.01, -4.87], ["Al", -5.1, 2.03, -7.17], ["Al", -5.09, -2.05, -4.81], ["Al", -9.98, 5.07, -7.21], ["Al", -4.02, -4.97, -4.9], ["Al", -5.05, -3.94, -2.43], ["Al", -14.06, -5.01, -2.45], ["Al", -12.96, -8.02, -2.44], ["Al", -2.08, -0.96, -4.78], ["Al", -17.21, 3.86, -4.83], ["Al", -15.98, -0.92, -2.47], ["Al", -16.01, 0.96, -4.85], ["Al", -17.1, 2.07, -2.47], ["Al", -8.05, -5.04, -2.45], ["Al", -13.01, 2.06, -4.84], ["Al", -13.01, 3.94, -7.21], ["Al", -14.09, 5.05, -4.83], ["Al", -14.07, 0.98, -2.44], ["Al", -12.97, -3.92, -0.06], ["Al", -12.97, -2.03, -2.46], ["Al", -14.05, -0.92, -0.06], ["Al", -11.08, 3.95, -4.8], ["Al", -9.97, -0.95, -2.45], ["Al", -9.98, 0.95, -4.83], ["Al", -11.09, 2.06, -2.43], ["Al", -8.06, 6.99, -7.24], ["Al", -7.01, 2.06, -4.8], ["Al", -7.0, 3.95, -7.18], ["Al", -8.03, 5.03, -4.69], ["Al", -11.05, -2.03, -0.05], ["Al", -15.99, 5.07, -2.46], ["Al", -9.95, -5.03, -0.06], ["Al", -11.04, -3.91, 2.33], ["Al", -8.08, 0.97, -2.43], ["Al", -6.95, -3.94, -0.06], ["Al", -6.97, -2.03, -2.44], ["Al", -8.05, -0.94, -0.04], ["Al", -5.1, 3.95, -4.75], ["Al", -3.98, -0.93, -2.42], ["Al", -4.0, 0.95, -4.78], ["Al", -5.19, 2.17, -2.4], ["Al", -2.06, 0.95, -2.37], ["Al", -7.05, 7.98, -4.72], ["Al", -0.98, -2.07, -2.41], ["Al", -2.04, -0.95, 0.0], ["Al", -14.06, 6.97, -2.41], ["Al", -12.98, 2.07, -0.07], ["Al", -12.99, 3.96, -2.44], ["Al", -17.09, -3.92, -12.02], ["Al", -5.05, -2.03, -0.03], ["Al", -9.88, 5.1, -2.43], ["Al", -9.95, 6.93, -4.79], ["Al", -11.07, 8.04, -2.41], ["Al", -14.1, -5.06, -12.04], ["Al", -12.97, -9.92, -9.65], ["Al", -9.96, 0.96, -0.05], ["Al", -14.09, -6.94, -9.64], ["Al", -6.99, 2.07, -0.05], ["Al", -11.04, -3.98, -12.12], ["Al", -17.09, 3.97, -0.04], ["Al", -3.95, 5.05, -2.39], ["Al", -15.95, 0.99, -0.08], ["Al", -8.12, -0.97, -14.36], ["Al", -11.04, -8.0, -9.57], ["Al", -16.07, -1.01, -11.95], ["Al", -9.98, -11.06, -9.64], ["Al", -11.05, -9.91, -7.25], ["Al", -8.11, -5.06, -11.99], ["Al", -6.98, -9.95, -9.63], ["Al", -3.96, 0.96, -0.04], ["Al", -8.12, -6.98, -9.59], ["Al", -17.07, -8.0, -9.65], ["Al", -4.0, -6.96, -11.98], ["Al", -12.95, -2.0, 2.32], ["Al", -5.08, -3.98, -11.95], ["Al", -14.08, -11.01, -7.25], ["Al", -18.9, -3.8, -9.66], ["Al", -19.0, -2.03, -12.01], ["Al", -14.09, -12.86, -4.88], ["Cu", -18.05, -5.94, -8.46], ["Cu", -6.06, -0.02, -10.77], ["Cu", -17.01, -1.94, -9.62], ["Cu", -15.02, -3.02, -10.84], ["Cu", -15.02, -3.02, -8.45], ["Cu", -12.09, -0.01, -13.2], ["Cu", -12.06, -0.03, -10.81], ["Cu", -15.02, -8.96, -6.06], ["Cu", -15.0, -8.93, -3.67], ["Cu", -12.06, -5.96, -8.44], ["Cu", -12.04, -5.96, -6.05], ["Cu", -10.1, -7.06, -7.26], ["Cu", -9.04, -3.02, -10.79], ["Cu", -9.02, -3.03, -8.41], ["Cu", -9.0, -9.03, -6.04], ["Cu", -15.07, 2.97, -8.41], ["Cu", -6.09, -6.04, -8.4], ["Cu", -6.07, -6.03, -6.03], ["Cu", -5.04, -4.01, -7.21], ["Cu", -18.11, 0.06, -8.44], ["Cu", -18.03, 0.0, -6.05], ["Cu", -15.04, -2.97, -6.06], ["Cu", -15.03, -2.97, -3.66], ["Cu", -12.05, -0.01, -8.42], ["Cu", -12.04, 0.0, -6.03], ["Cu", -9.06, 3.01, -10.78], ["Cu", -9.05, 3.0, -8.4], ["Cu", -12.02, -5.97, -3.65], ["Cu", -12.0, -5.98, -1.26], ["Cu", -9.02, -3.02, -6.03], ["Cu", -9.01, -3.01, -3.65], ["Cu", -6.06, -0.02, -8.38], ["Cu", -6.05, -0.02, -6.0], ["Cu", -6.01, -5.99, -3.64], ["Cu", -12.04, 5.99, -6.01], ["Cu", -3.05, -2.94, -5.99], ["Cu", -3.04, -2.98, -3.61], ["Cu", -19.08, 2.01, -4.88], ["Cu", -6.05, 5.96, -8.37], ["Cu", -6.05, 5.98, -5.97], ["Cu", -15.07, 3.0, -6.03], ["Cu", -15.06, 3.01, -3.65], ["Cu", -15.02, -2.95, -1.27], ["Cu", -3.04, 2.98, -3.57], ["Cu", -12.03, 0.01, -3.64], ["Cu", -12.01, 0.01, -1.25], ["Cu", -9.04, 3.02, -6.0], ["Cu", -9.06, 2.98, -3.62], ["Cu", -11.99, -5.97, 1.13], ["Cu", -11.97, -5.96, 3.51], ["Cu", -9.01, -2.99, -1.25], ["Cu", -8.99, -2.98, 1.14], ["Cu", -6.03, 0.02, -3.61], ["Cu", -6.02, 0.03, -1.23], ["Cu", -9.07, 8.99, -5.98], ["Cu", -9.05, 8.98, -3.59], ["Cu", -15.04, 3.04, -1.25], ["Cu", -18.05, -5.95, -10.85], ["Cu", -12.02, 6.0, -3.62], ["Cu", -12.0, 6.0, -1.24], ["Cu", -12.0, 0.03, 1.14], ["Cu", -15.02, -8.97, -8.45], ["Cu", -9.04, 2.99, -1.24], ["Cu", -12.04, -6.0, -10.83], ["Cu", -8.02, 6.92, -2.36], ["Cu", -7.05, 4.04, -2.41], ["Cu", -5.97, 6.0, -3.58], ["Cu", -8.98, -3.02, -13.18], ["Cu", -12.02, -11.96, -8.45], ["Cu", -12.05, -11.93, -6.06], ["Cu", -9.05, -9.0, -10.83], ["Cu", -9.0, -9.04, -8.43], ["Cu", -3.03, 3.0, -1.19], ["Cu", -6.06, -6.02, -10.78], ["Cu", -9.07, 2.97, -15.54], ["Cu", -9.06, 2.98, -13.16]]}, "run_times": ["relaxations with the learned potential PET-MAD, and not DFT, 4 runs (210 atoms): 43 to 65 s each on 4 vCPUs (AMD EPYC).", "PBEsol relaxation, in VASP, 6 runs (210 atoms): 405 to 5,133 s each on 32 vCPUs (AMD EPYC, Intel Xeon).", "r²SCAN single point with optical matrix elements, in VASP, 6 runs (210 atoms): 1,344 to 3,869 s each on 32 vCPUs (AMD EPYC, Intel Xeon).", "PBEsol single point with optical matrix elements, in VASP, 6 runs (210 atoms): 1,048 to 3,558 s each on 32 vCPUs (AMD EPYC, Intel Xeon).", "LDA single point with optical matrix elements, in VASP, 6 runs (210 atoms): 1,239 to 2,324 s each on 32 vCPUs (AMD EPYC)."]}